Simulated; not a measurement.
{"title": "Dissociative adsorption, on bare Al(111): ZnEt₂ dissociates at its bond to Et", "sort": "dissociative adsorption", "process": "Steps of this sort occur in chemical vapour and atomic layer deposition. These molecules and this surface are one of many combinations that were calculated for comparison, and need not be a working process.", "equation": "ZnEt₂ → ZnEt* + Et*", "notation": "A star marks what is bound to the surface. Et is ethyl.", "surface": "bare Al(111)", "molecules": ["ZnEt₂, diethylzinc (DEZ)"], "series": [{"series": "on several surfaces: ZnEt₂ dissociates at its bond to Et", "what_changes": "the surface", "here": "bare Al(111)"}, {"series": "on bare Al(111): ZnEt₂ loses one Et after another, the first as it arrives from the gas", "what_changes": "the number of ligands already lost", "here": 0}], "method": {"slab": "The slab was cut from the bulk crystal, with 4 atomic layers. The lowest 2 are held at the bulk's places. The cell has r²SCAN+rVV10's own lattice constants. For this record DFT relaxed all but the 32 held atoms of the slab's 64 (Al₆₄), in a periodic cell of 11.28 by 11.28 Å at 120° (1.10 nm²) that is 25 Å high.", "dft": "Plane-wave PAW DFT in our DFT code, with a cutoff of 510 eV (around which the plane waves fade out), a 3×3 mesh of k-points centred on Γ, Gaussian smearing of 0.2 eV and a dipole correction. Each gas is one molecule in a box, at the same cutoff. Structures were converged on r²SCAN+rVV10's own forces, to 0.03 eV/Å unless a doubt says otherwise, by our optimiser, in which a learned potential only chooses the next point. Each energy is then a single point with a search for lower electronic states, magnetic ones included. The values in rev-vdW-DF2 and RPBE are such single points on r²SCAN+rVV10's structures, and not those methods' own minima or saddles. RPBE has no dispersion term, so can put a state that dispersion binds, as it does a large adsorbed molecule, far too high.", "search": "Paths were searched with the potential PET-MAD (PET-MAD-S 1.6, learned from r²SCAN without spin), with D3(BJ) added. From 4 choices of reacting atoms it relaxed 224 poses with the bonds half made, tried to climb from 32 of them to saddles, and drove the bonds from 20 other starts, and found 21 paths, repeats included. The choices were of these sorts: over one Al atom; with the molecule's Zn brought to an Al atom bonded to nine Al, and its C to an Al atom bonded to nine Al. A second learned potential made 171 further searches for saddles and relaxed 200 poses of the adsorbed gas. One of the lowest paths was then tried in DFT. A lower path, or another reaction altogether, may exist. Any barrier between the gas and the path's start wasn't searched for in DFT.", "zero_point_terms": "They are harmonic, from the vibrations of 16 atoms at and around the reacting bonds, with all the others held. Each is for r²SCAN+rVV10's own states, and needn't suit a method whose value is between others."}, "known_errors": ["This sort of step missed our check against measurements. Against 10 barriers from the gas to the dissociation of H₂, CH₄ and NH₃ on elemental metals, derived from experiments, r²SCAN+rVV10 was off by 0.34 eV on average (55% of their mean size), and too low in 9. Of 24 differences over 0.3 eV between those cases, r²SCAN+rVV10 had the right sign in 24, and was off by 0.26 eV (35%) on average. Most of the references are for a rigid face, where ours relaxes. That of H₂ on Ru is on the way in from the gas, where ours is a later saddle. No precursor was checked.", "In 97 random steps of this kind, searched with one potential, a second search with twice the tries found a path more than 0.1 eV lower, or one with no barrier, in 16, where barriers averaged 0.9 eV. Three slower ones hadn't ended, and neither search can find a mechanism that wasn't among its routes.", "On our structures, mostly of non-metals, VASP's single points repeated 133 of r²SCAN+rVV10's barriers to 0.008 eV on average (1% of their mean size), and 159 reaction energies to 0.012 eV (1%). A finer k-mesh moved such values by under 0.01 eV on average (under 1%), and by 0.17 eV at most.", "Energies are electronic ones, extrapolated to no smearing, with no zero-point, thermal or entropy terms and no spin–orbit coupling. They hold for this slab and coverage, and the slab's size wasn't varied for this case."], "reacting_bonds": {"site_and_mechanism": "over one Al atom (as the search began, since a pair that it drew together doesn't meet on the path)", "bonds_to_break": ["Zn65–C67"], "pairs_that_the_search_drew_together": ["Zn65–Al51", "C67–Al51"]}, "outcome": "No barrier was found along this path. DFT followed it downhill to the reacted state. It starts 0.40 eV below the reactants apart, with the gas's nearest atom 3.4 Å from one of the surface's. The gas can also stay whole, as the adsorbed complex, and the barrier from that is unknown.", "values": [{"quantity": "barrier from the path's start to its end", "definition": "No saddle was found, in r²SCAN+rVV10. The other methods didn't test that.", "eV": {"r²SCAN+rVV10": 0.0}}, {"quantity": "adsorption energy", "definition": "The energy of the adsorbed complex less that of the reactants apart. It's negative where the gas binds, before it reacts. Only places near the reacting sites were searched.", "eV": {"r²SCAN+rVV10": -0.76, "rev-vdW-DF2": -0.61, "RPBE": 0.33}, "agreement": "The slab's 2 methods with dispersion agree on the sign, and span 0.15 eV, or 20% of r²SCAN+rVV10's value. RPBE, without dispersion, has the opposite sign to r²SCAN+rVV10.", "zero_point_term_to_add_eV": {"r²SCAN+rVV10": -0.01}}, {"quantity": "reaction energy", "definition": "The energy of the path's end less that of the reactants apart. It's negative where the step releases energy. The product is the minimum in which this path ends, and may not be the lowest.", "eV": {"r²SCAN+rVV10": -1.15, "rev-vdW-DF2": -1.08, "RPBE": -0.16}, "agreement": "The slab's 2 methods with dispersion agree on the sign, and span 0.07 eV, or 6% of r²SCAN+rVV10's value. RPBE, without dispersion, has the same sign as r²SCAN+rVV10.", "zero_point_term_to_add_eV": {"r²SCAN+rVV10": 0.0}}], "notes": ["A separate search over sites and conformers found no product of this equation alone that lies more than 0.05 eV below this path's."], "states": {"about": "All of these are r²SCAN+rVV10's, unless a key names another method. An atom's number is its place in the cell, and a bonded neighbour is any atom within about 1.3 times the sum of the covalent radii, which at a saddle can be a mere contact. Energies count from the surface before the step, with any arriving gas far away. Bader's charges are left out where their basins were doubtful, and on a slab with covalent bonds between like atoms, where their signs can mislead. Löwdin's are on another scale, and are too positive by the electrons that their orbitals miss, as their mean shows. Where a molecule has no bound empty level, its LUMO is a state of its box. The dipole is the whole cell's, and is positive where its positive end is on top.", "in_order": [{"state": "the surface before the step", "is": "a minimum", "bonded_neighbours_Å": {"Al51": "9 Al at 2.82 to 2.83"}, "loewdin_charges_e": {"Al51": 0.05, "mean of all atoms": 0.05}, "work_function_eV": 4.14, "dipole_e_Å": 0.0}, {"state": "the arriving gas", "is": "a molecule of ZnC₄H₁₀", "lengths_Å": {"Zn65–C67": 1.93}, "bonded_neighbours_Å": {"Zn65": "C67 1.93, C74 1.93", "C67": "H72 1.10, H71 1.10, C66 1.53, Zn65 1.93"}, "bader_charges_e": {"Zn65": 0.78, "C67": -0.31}, "loewdin_charges_e": {"Zn65": 1.12, "C67": -0.78, "mean of all atoms": 0.04}, "homo_lumo_gap_eV": {"r²SCAN+rVV10": 5.15}}, {"state": "the adsorbed complex", "is": "a minimum off the path, the lowest that was found with the gas whole, which may lie at another site", "energy_eV": -0.76, "lengths_Å": {"Zn65–C67": 2.0, "Zn65–Al52": 2.58, "Zn65–Al51": 2.58}, "bonded_neighbours_Å": {"Al51": "Zn65 2.58, 9 Al at 2.78 to 2.93", "Al52": "Zn65 2.58, 9 Al at 2.79 to 2.93", "Zn65": "C67 2.00, C74 2.01, Al52 2.58, Al51 2.58, Al56 3.04", "C67": "H71 1.09, H72 1.10, C66 1.52, Zn65 2.00"}, "loewdin_charges_e": {"Al51": -0.08, "Al52": -0.06, "Zn65": 1.32, "C67": -0.68, "mean of all atoms": 0.05}, "work_function_eV": 4.07, "dipole_e_Å": 0.03, "other_bonds_since_the_reactants": "Al52–Zn65 and Al56–Zn65 formed"}, {"state": "the path's start", "is": "no minimum, but the point from which DFT's free relaxation began, as the potential's search placed it", "energy_eV": -0.4, "lengths_Å": {"Zn65–C67": 1.94, "Zn65–Al51": 4.0, "C67–Al51": 3.99}}, {"state": "the path's end", "is": "a minimum", "energy_eV": -1.15, "lengths_Å": {"Zn65–C67": 3.52, "Zn65–Al51": 3.64, "C67–Al51": 2.02}, "bonded_neighbours_Å": {"Al51": "C67 2.02, Al50 2.87, Al62 2.87, Al55 2.88, Al63 2.89, Al56 2.89, Al52 2.90", "Zn65": "C74 1.96, Al53 2.59, Al56 2.62, Al52 2.64", "C67": "H72 1.10, H71 1.10, C66 1.53, Al51 2.02"}, "loewdin_charges_e": {"Al51": 0.28, "Zn65": 1.2, "C67": -0.56, "mean of all atoms": 0.05}, "work_function_eV": 4.2, "dipole_e_Å": -0.04, "other_bonds_since_the_reactants": "Al52–Zn65, Al53–Zn65 and Al56–Zn65 formed"}]}, "structures": {"about": "Positions in Å of the reacting groups and the atoms that hold them, with the vacuum along +z. The slab is periodic in its plane, so two bonded atoms may be printed a cell apart. The minima and saddles are r²SCAN+rVV10's.", "the path's start": "Al51 2.82 1.63 12.92; Al52 1.41 4.07 12.92; Al53 2.82 6.52 12.91; Al56 4.23 4.07 12.92; Zn65 2.77 2.69 16.77; C66 2.23 0.24 18.21; C67 2.39 0.79 16.79; H68 2.03 -0.84 18.21; H69 3.13 0.39 18.81; H70 1.41 0.72 18.75; H71 1.48 0.60 16.21; H72 3.19 0.26 16.26; C73 1.98 5.32 17.76; C74 3.12 4.58 17.04; H75 2.23 6.37 17.94; H76 1.05 5.29 17.19; H77 1.77 4.88 18.74; H78 3.33 5.06 16.08; H79 4.05 4.67 17.63", "the path's end": "Al51 2.83 1.61 13.43; Al52 1.38 4.05 12.86; Al53 2.82 6.57 12.88; Al56 4.26 4.06 12.90; Zn65 2.81 4.94 14.89; C66 4.12 1.66 16.18; C67 2.80 1.46 15.45; H68 4.01 1.58 17.26; H69 4.87 0.92 15.87; H70 4.55 2.65 15.97; H71 2.05 2.18 15.81; H72 2.39 0.47 15.69; C73 0.88 5.03 17.04; C74 2.39 4.99 16.81; H75 0.63 5.07 18.11; H76 0.42 5.91 16.58; H77 0.38 4.15 16.63; H78 2.88 5.87 17.23; H79 2.83 4.11 17.28"}, "run_times": ["search for the step's paths with the learned potential PET-MAD and D3(BJ) (79 atoms): 3,061 s on 16 vCPUs (AMD EPYC).", "first guesses at the step's saddles with the learned potential PET-MAD and D3(BJ) (79 atoms): 287 s on 16 vCPUs (Intel Xeon).", "searches for saddles and their ends with a learned potential, and not DFT, 3 runs (79 atoms): 25 to 380 s each on one shared H100.", "turning groups about their bonds, with no energies: 3 s on 4 vCPUs (AMD EPYC).", "relaxations with a learned potential, and not DFT, 2 runs (79 atoms): 16 to 61 s each on one shared H100.", "checks of the proposed structures with the learned potential PET-MAD and D3(BJ), 2 runs (79 atoms): 19 to 127 s each on 8 vCPUs (AMD EPYC).", "r²SCAN+rVV10 relaxation in our DFT code, with the learned potential PET-MAD choosing the steps, 9 runs (64 to 79 atoms): 28 to 305 s each on 16 vCPUs (AMD EPYC, Intel Xeon).", "r²SCAN+rVV10 single point in our DFT code, with a search for lower electronic states, 11 runs (64 to 79 atoms): 92 to 426 s each on 16 vCPUs (AMD EPYC, AMD EPYC 9755, Intel Xeon).", "r²SCAN+rVV10 relaxation of a molecule in our DFT code, with the learned potential PET-MAD choosing the steps (15 atoms): 26 s on 8 vCPUs (AMD EPYC).", "r²SCAN+rVV10 single point of a molecule in our DFT code, with a search for lower electronic states (15 atoms): 30 s on 8 vCPUs (AMD EPYC).", "r²SCAN+rVV10 search for saddles and their ends in our DFT code, with the learned potential PET-MAD choosing the steps (79 atoms): 374 s on 16 vCPUs (AMD EPYC).", "search for the lowest product with the learned potential PET-MAD and D3(BJ) (79 atoms): 331 s on 16 vCPUs (AMD EPYC).", "rev-vdW-DF2 single point of a molecule in our DFT code, with a search for lower electronic states (15 atoms): 25 s on 8 vCPUs (Intel Xeon).", "RPBE single point of a molecule in our DFT code, with a search for lower electronic states (15 atoms): 13 s on 8 vCPUs (Intel Xeon).", "rev-vdW-DF2 single point in our DFT code, with a search for lower electronic states (64 atoms): 70 s on 16 vCPUs (AMD EPYC).", "RPBE single point in our DFT code, with a search for lower electronic states (64 atoms): 71 s on 16 vCPUs (AMD EPYC).", "rev-vdW-DF2 single points on 2 structures in our DFT code, with a search for lower electronic states (79 atoms): 269 s on 16 vCPUs (Intel Xeon).", "RPBE single points on 2 structures in our DFT code, with a search for lower electronic states (79 atoms): 130 s on 16 vCPUs (AMD EPYC).", "r²SCAN+rVV10 force constants by finite differences in our DFT code, 3 runs (64 to 79 atoms): 44 to 1,400 s each on 16 vCPUs (AMD EPYC).", "r²SCAN+rVV10 force constants by finite differences in our DFT code (15 atoms): 472 s on 8 vCPUs (Intel Xeon)."]}